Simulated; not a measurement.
{"formula": "YbTe", "space_group": "Fm-3m", "property": "relaxed structure and ground state", "method": {"name": "r²SCAN", "program": "ABINIT 10.8.3", "in_general": "The crystal is relaxed with density functional theory in ABINIT, a plane-wave PAW code, using r²SCAN, a meta-GGA functional, with spin. DFT starts from a learned potential's guess (PET-MAD or PET-OMat) where that lies near the starting structure, and from the starting structure too where the guess goes far. A few collinear magnetic orders are tried wherever a moment survives, and the relaxation keeps the starting symmetry unless such an order lowers it. All this is at 0 K, for perfectly ordered crystals, without zero-point energy, spin–orbit coupling, a Hubbard U or long-range dispersion forces. ABINIT's PAW files are the JTH set, which was made with PBE.", "caveats": ["r²SCAN binds trivalent Yb too weakly, by about 0.6 eV for each Yb atom beyond its usual error, and divalent YbCl₂ by 0.4, in our tests against measurement."]}, "caution": "Some of these results are doubtful; see the notes after them.", "values": {"volume_Å3_per_atom": 30.87, "density_g_per_cm3": 8.09, "formation_energy_eV_per_atom": -1.766, "band_gap_eV": 0.0, "magnetic_order": "none"}, "structure": {"cell": {"a": 6.274}, "sites": [["Yb", "4a", 0, 0, 0], ["Te", "4b", 0.5, 0.5, 0.5]], "relaxed_in": "r²SCAN", "starting_structure": "a measured one from the Crystallography Open Database", "before_relaxation": {"space_group": "Fm-3m", "cell": {"a": 6.366}, "sites": [["Yb", "4a", 0, 0, 0], ["Te", "4b", 0.5, 0.5, 0.5]]}}, "measured": ["Measured at an unlisted temperature: a = 6.366 Å (Colloques Internationaux du Centre National de la Recherche Scientifique 157, 397, 1967; COD 1540129). The relaxed volume is 4.3% smaller."], "notes_on_the_results": {"notes": ["Relaxed YbTe: space group Fm-3m, 2 atoms in the primitive cell, 30.87 Å³ per atom, 8.09 g/cm³", "Neighbours: Yb has 6 Te at 3.14 Å [YbTe₆ octahedron]. Te has 6 Yb at 3.14 Å.", "Formation energy: −1.766 eV per atom, from fcc Yb (space group Fm-3m) and trigonal Te (space group P3_121).", "Magnetism: no moments. No lower state came from starting with parallel spins.", "Band gap (r²SCAN): none, as the valence and conduction bands overlap, by at least 0.16 eV. The density of states at the Fermi level, averaged over about 0.1 eV, is 0.55 per eV per atom. But r²SCAN puts ytterbium's filled 4f states too high, which often closes a gap. The electrons here nearly fill whole bands, so the real crystal may well be a semiconductor."], "on_the_method": {"caveats": ["The density of states at the Fermi level, averaged over about 0.1 eV, is 0.55 per eV per atom. But r²SCAN puts ytterbium's filled 4f states too high, which often closes a gap."]}}, "run_times": {"this_calculation": ["ABINIT, r²SCAN single point, 3 runs (2 atoms, light settings): from 66 s (9×9×9 k-mesh) to 3.2 min (9×9×9 k-mesh, spin-polarised) on 16 vCPUs (AMD EPYC), summing to 6.4 min.", "The learned potential PET-OMat, finite-difference Hessian to precondition DFT's relaxation, 2 runs (2 atoms): 7 s each on 4 vCPUs.", "ABINIT, r²SCAN relaxation, 2 runs (2 atoms): 5.2 min (12×12×12 k-mesh, 3 steps) and 5.5 min (9×9×9 k-mesh, 4 steps) on 16 vCPUs (AMD EPYC).", "ABINIT, r²SCAN single point with band energies (2 atoms, 9×9×9 k-mesh, bands at 72 k-points): 79 s on 16 vCPUs (AMD EPYC).", "Together these used 4.9 vCPU-hours."]}}